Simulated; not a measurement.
{"fragment": "WO(OH)Cl2", "formula": "WHO2Cl2", "face": "W(110)", "about": "Part of a network of reactions for the thermal atomic layer deposition of W on itself. The slab was cut from the crystal at rev-vdW-DF2's lattice (a = 3.172 Å), and is 6.7 Å thick, with its lowest 50% of atoms held. In rev-vdW-DF2's tests of this slab with Cl, CO and an adatom, a finer k-mesh than the energies' moved an energy of adsorption by up to 0.04 eV (2.1%), a wider cell (where the site was the same) by 0.010 eV (0.5%), and more held layers by 0.02 eV (0.8%), where the percentages are of those energies' mean size.", "method": "Plane-wave PAW DFT. rev-vdW-DF2 made the structures and vibrations, from starts that learned potentials proposed, and r²SCAN+rVV10, optB88-vdW and RPBE are single points on those structures. optB88-vdW is close kin to rev-vdW-DF2, so their agreement shows little, and RPBE has no dispersion, so it binds large fragments too weakly. A star marks what is adsorbed. Each fragment is alone in its cell on a clean face, where a film that grows is crowded and rough. Energies are electronic, with no zero-point energy unless they say so. The slab is W64, with its lowest 32 atoms held, in a cell of 1.14 nm² by 25 Å, with a dipole correction. Its k-mesh is 3×3 for structures and 3×3 for energies, which are extrapolated from a Gaussian smearing of 0.2 eV. Each energy had a search for lower electronic states. rev-vdW-DF2's also tested for a magnet, and the other methods have spin only where it found one. Free molecules and solids were relaxed in rev-vdW-DF2 too, in cells and meshes of their own, and each method has one cutoff for them and the slab. Atoms count as bonded within 1.22 times the sum of their covalent radii plus 0.1 Å, and hollows of different stacking aren't told apart. Wavenumbers are with the slab held still, so by the reduced mass the stretch of a bond to one of its atoms is too low, by up to about half where that atom is much the lighter.", "search": "The learned potential PET-MAD relaxed 112 starts, which were made by docking it at random sites. It then tried 96 changes to the lowest. Another learned potential relaxed 144 more starts. DFT relaxed 5 of the proposed structures.", "known_errors": ["Against 9 binding energies of H, O and small molecules on Ru, Rh and Ir, derived from measurements, the mean absolute error was 0.33 eV (29% of the mean size) in rev-vdW-DF2, 0.49 (43%) in r²SCAN+rVV10, 0.33 (29%) in optB88-vdW and 0.29 (25%) in RPBE. In rev-vdW-DF2, all of them were too strong. RPBE's error is mostly that of NH₃ and two alkanes, which it binds too weakly or not at all. In rev-vdW-DF2, 7 differences between them of over 0.2 eV (0.61 on average) were 25% off, and 100% had the right sign. So rev-vdW-DF2 missed our pass mark (0.2 eV and 25%, with differences under 50% off and 85% right in sign). Trends between faces are barely tested. No measured case had a halogen, a precursor or a large ligand, or was on Mo or a compound.", "In all 26 whole reactions that were checked against tabulated enthalpies (of metal halides, carbonyls and RuO₄), all four methods put the way from the gaseous precursor to the film too far uphill, by a mean 1.6 to 1.9 eV a molecule (47% to 57% of the mean size). Their spread doesn't show this error, and how it's shared among the steps is unknown.", "A random 75 early fragments were searched again, about three times as hard and from another seed. In rev-vdW-DF2 that found a state over 0.1 eV lower (3% of a mean formation energy) in 6 of them, by at most 0.8 eV. The larger ones among them had had about 50 to 65 starts on PET-MAD, where later ones have 112."], "first_starts_that_became_something_else_on_PET-MAD": {"WO(OH)Cl* + Cl*": 23, "W(OH)Cl2* + O*": 4, "WO(OH)* + 2 Cl*": 4, "WOCl* + OH* + Cl*": 2, "others": 2}, "formation_energy_eV": {"reaction": "W(solid) + 2 HCl(g) + 2 H2O(g) → WO(OH)Cl2* + 2.5 H2(g)", "rev-vdW-DF2": -4.89, "r²SCAN+rVV10": -5.23, "optB88-vdW": -5.18, "RPBE": -3.46, "range": "1.77 eV, 38% of their mean size (0.34 eV without RPBE)", "signs": "agree"}, "in_rev-vdW-DF2": {"bonded": "W to 4 W; Cl to 1 W (×2); O to 1 W", "bonds_to_the_slab_Å": {"W1–W(s)": [2.58, 2.9, 3.15, 3.15], "Cl2–W(s)": [2.5], "Cl3–W(s)": [2.5], "O6–W(s)": [1.95]}, "own_bonds_Å": {"W1–Cl2": 2.44, "W1–Cl3": 2.44, "W1–O4": 1.9, "O4–H5": 0.97, "W1–O6": 1.9}, "bader_charge_e": -1.13, "bader_charges_e": {"W1": 1.5, "Cl2": -0.55, "Cl3": -0.55, "O4": -1.1, "H5": 0.58, "O6": -1.01}, "work_function_eV": {"clean": 5.02, "with_it": 5.02}, "d_band_centre_of_the_bonded_atoms_when_clean_eV": 0.0, "largest_move_of_a_slab_atom_Å": 0.16, "wavenumbers_cm-1": "51 71 88 113 136 147 178 182 216 230 258 274 288 465 492 629 654 3670", "poses_and_their_eV_above_it_on_the_structures_mesh": [["W to 4 W; Cl to 1 W (×2); O to 1 W", 0.0], ["W to 4 W; Cl to 2 W; Cl to 1 W; O to 1 W (×2)", 0.08], ["W to 4 W; Cl to 1 W (×2); O to 1 W", 0.11], ["W to 4 W; Cl to 3 W; O to 1 W (×2)", 0.13]], "structure_Å": "W1 0.00 0.00 2.27; Cl2 1.83 -1.59 2.58; Cl3 -2.10 1.20 2.58; O4 0.77 1.09 3.63; H5 1.31 1.87 3.43; O6 -1.09 -1.55 2.10; W(s) -1.15 -1.62 0.15; W(s) -2.01 1.04 0.09; W(s) 1.65 -1.55 0.09; W(s) 0.74 1.05 0.04"}, "doubts": ["Some of these results are doubtful; see the notes after them."], "notes_on_the_results": {"doubts": ["In DFT 1 of its 5 starts didn't stay whole, and the lowest of those became WO(OH)Cl* + Cl*, so this minimum may be a high and short-lived one, whose energy is no guide to how strongly the face binds it."]}, "run_times": ["a search for a fragment's poses with the learned potential PET-MAD (70 atoms): 391 s on 16 vCPUs (AMD EPYC).", "relaxations with a learned potential, and not DFT (70 atoms): 22 s on one shared H100.", "rev-vdW-DF2 relaxation of a slab, 6 runs (64 to 70 atoms): 78 to 551 s each on 16 vCPUs (AMD EPYC, Intel Xeon).", "rev-vdW-DF2 single point on a slab, with a search for lower electronic states, 4 runs (64 to 70 atoms): 122 to 568 s each on 16 vCPUs (AMD EPYC, Intel Xeon).", "r²SCAN+rVV10 single point on a slab, with a search for lower electronic states, 2 runs (64 to 70 atoms): 151 to 528 s each on 16 vCPUs (AMD EPYC, Intel Xeon).", "optB88-vdW single point on a slab, with a search for lower electronic states, 2 runs (64 to 70 atoms): 45 to 76 s each on 16 vCPUs (AMD EPYC).", "RPBE single point on a slab, with a search for lower electronic states, 2 runs (64 to 70 atoms): 29 to 153 s each on 16 vCPUs (AMD EPYC, Intel Xeon).", "rev-vdW-DF2 force constants of an adsorbate by finite differences in the DFT code (70 atoms): 1,354 s on 16 vCPUs (Intel Xeon)."]}